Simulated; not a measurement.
{"material": "YRhB4", "space_group": "Pbam (55)", "method": "Plane-wave PAW DFT in our DFT code, on a perfect, fully ordered crystal, which may really be disordered, or stable only at another pressure or temperature. The main method, r²SCAN, relaxed it at 0 K within its space group, and searched its primitive cell for a lower electronic or magnetic state. Its Fermi surface is in r²SCAN, PBEsol, LAK (the meta-GGA of Lebeda, Aschebrock and Kümmel), HSE06 and r²SCAN with spin–orbit coupling, all from that structure and any moments, with no further search. Spin–orbit coupling is left out unless it's named. The interpolated bands were cut into sheets at a row of energies, for a thermal mean at 295 K, and Chambers's formula was summed over the electrons' semiclassical orbits on them, without magnetic breakdown. Except in any section on phonons, the scattering isn't calculated. Every state is assumed to have either the same mean free path λ or the same relaxation time, whose size then cancels from the weak-field Hall coefficient. In r²SCAN with spin–orbit coupling the sheets are the program's coarser ones, since the run with the usual ones failed. The Hall tensors for assumed scattering in r²SCAN with spin–orbit coupling, at 295 K, and any bands' parts of them, come instead from further runs, in which our own code summed the weak-field limit of Chambers's formula over the sheets' triangles, with no orbits. Those sheets were cut at the usual accuracy, though in r²SCAN with spin–orbit coupling without the program's optional refinement.", "definitions": "The Hall tensor R is that of E = (R B) × J, and is negative for electrons. Its mean is a third of its trace. The Hall density is 1/|eR|, from that mean, and counts the carriers only for a single round pocket. ρλ is the resistivity times an equal path, and its mean is that of the mean conductivity. The Hall mobility is the size of the mean R over the mean resistivity, so in an anisotropic metal it mixes directions. It's left out where the anisotropy is extreme, or puts it above the mobility for every choice of axes. The ballistic conductance is per area of the named plane. x lies along a, y in the plane of a and b, and z at right angles to both.", "tests": "Our tests, as shares of a Hall tensor's largest component (or of 0.5e-10 m³/C, if that is more), for assumed scattering: in the main method, finer meshes and sheets moved about 4,000 metals' tensors at 0 K by a median 0.3%, about one in 100 by over 10%, and the worst by 56%. Our own sum over the triangles stands in for the orbits where the usual sheets failed, where ρλ differs over tenfold between directions, or where the tensors at 0 and 295 K lie very far apart. In PBEsol, VASP with BoltzTraP2 repeated 131 cells of up to 8 atoms within a median 2.5% for equal paths and 5% for equal times, though a tenth were over about 20% off, and the worst 73%. The finer settings moved the mean transverse magnetoresistance at 100 T nm by a median 0.3% of itself and up to 20%, where it's over 0.001%. HSE06's k-mesh is twice as coarse as the others', and neither it nor the phonons' meshes were tested.", "lab_check": "Our Hall coefficients missed their lab check, which was fixed beforehand for equal paths. In 15 nonmagnetic compounds at room temperature, two of them silicides and none an aluminide, the main method's differed from the measured ones by a median 59%, with one sign wrong, and 5 of 14 elements' signs were wrong too. For equal times the compounds' differed by 57%, with no sign wrong. With the phonons' own scattering they differed by 39%, with no sign wrong, in the 14 that gave a value. Most of the measurements are of films or were read off figures, and three doubtful ones were left out. Other studies of three of our worst misses, which we looked for only afterwards, differ from those used by up to tenfold and lie nearer to ours, so these figures may overstate our errors up to twofold.", "series": ["Crystals in Pbam with 4+4+4+4 B, 4 Y and 4 X in the primitive cell: Hall coefficients"], "doubts": ["Some of these results are doubtful; see the notes after them."], "with_the_phonons'_scattering": "Its phonons weren't calculated, so its stability is unchecked too.", "Hall_coefficient_at_295_K_for_assumed_scattering_1e-10_m3_C": {"r²SCAN": {"equal_mean_free_paths": {"field along a": -2.61, "field along b": 3.47, "field along c": -5.06, "mean": -1.4}, "equal_relaxation_times": {"field along a": 2.5, "field along b": 5.61, "field along c": -4.0, "mean": 1.37}}, "PBEsol": {"equal_mean_free_paths": {"field along a": -1.99, "field along b": 3.83, "field along c": -4.82, "mean": -0.992}, "equal_relaxation_times": {"field along a": 2.48, "field along b": 5.3, "field along c": -5.27, "mean": 0.841}}, "LAK": {"equal_mean_free_paths": {"field along a": -3.15, "field along b": 3.49, "field along c": -5.25, "mean": -1.64}, "equal_relaxation_times": {"field along a": 1.92, "field along b": 5.55, "field along c": -4.41, "mean": 1.02}}, "HSE06": {"equal_mean_free_paths": {"field along a": -5.36, "field along b": 3.43, "field along c": -6.86, "mean": -2.93}, "equal_relaxation_times": {"field along a": 3.2, "field along b": 8.29, "field along c": -4.2, "mean": 2.43}}, "r²SCAN with spin–orbit coupling": {"equal_mean_free_paths": {"field along a": -2.83, "field along b": 3.72, "field along c": -5.0, "mean": -1.37}, "equal_relaxation_times": {"field along a": 2.63, "field along b": 5.91, "field along c": -3.93, "mean": 1.54}}}, "its_mean_for_equal_paths": {"sign": "All 5 methods with a value have it negative, though they share that assumption.", "range_across_methods_1e-10_m3_C": 1.94, "as_percent_of_their_mean_size": 120.0, "equal_times_give_the_opposite_sign_in": ["r²SCAN", "PBEsol", "LAK", "HSE06", "r²SCAN with spin–orbit coupling"]}, "by_band_in_r²SCAN_for_equal_paths": {"about": "The bands near the Fermi level, upwards in energy, but for those with next to no part. Two that a screw axis sticks together on a face of the zone count as one.", "bands": [{"percent_of_the_conductivity": 46.0, "part_of_the_mean_Hall_coefficient_1e-10_m3_C": 8.09}, {"percent_of_the_conductivity": 54.0, "part_of_the_mean_Hall_coefficient_1e-10_m3_C": -9.49}]}, "magnetoresistance": {"about": "The rise of the resistivity in a field, in % and to no finer than 0.001, for equal paths. It depends only on the field times the path. A mean is over fields and currents along x, y and z. These values have no lab check.", "transverse_mean": {"r²SCAN": {"100 T nm": 1.5, "1000 T nm": 62.0}, "PBEsol": {"100 T nm": 1.4, "1000 T nm": 56.0}, "LAK": {"100 T nm": 1.5, "1000 T nm": 61.0}, "HSE06": {"100 T nm": 1.4, "1000 T nm": 56.0}, "r²SCAN with spin–orbit coupling": {"100 T nm": 2.1, "1000 T nm": 67.0}}, "longitudinal_mean": {"r²SCAN": {"100 T nm": 0.58, "1000 T nm": 12.0}, "PBEsol": {"100 T nm": 0.6, "1000 T nm": 13.0}, "LAK": {"100 T nm": 0.57, "1000 T nm": 11.0}, "HSE06": {"100 T nm": 0.48, "1000 T nm": 9.7}, "r²SCAN with spin–orbit coupling": {"100 T nm": 0.53, "1000 T nm": 10.0}}, "in_r²SCAN_at_100_T_nm": {"field along x": {"current along x": 0.47, "current along y": 1.8, "current along z": 1.3}, "field along y": {"current along x": 0.7, "current along y": 0.56, "current along z": 1.1}, "field along z": {"current along x": 1.3, "current along y": 2.9, "current along z": 0.7}}}, "Fermi_surface": {"r²SCAN": {"rho_lambda_1e-16_ohm_m2": {"along a": 23.7, "along b": 20.4, "along c": 36.9, "mean": 25.3}, "mean_speed_1e5_m_s": 4.0, "ballistic_conductance_1e15_S_m2": {"(001)": 0.233, "(100)": 0.304, "(010)": 0.329, "(110)": 0.317, "(101)": 0.255, "(011)": 0.246, "(111)": 0.261}}, "PBEsol": {"rho_lambda_1e-16_ohm_m2": {"along a": 22.2, "along b": 19.0, "along c": 32.3, "mean": 23.3}, "mean_speed_1e5_m_s": 3.98, "ballistic_conductance_1e15_S_m2": {"(001)": 0.26, "(100)": 0.326, "(010)": 0.355, "(110)": 0.339, "(101)": 0.282, "(011)": 0.272, "(111)": 0.289}}, "LAK": {"rho_lambda_1e-16_ohm_m2": {"along a": 23.5, "along b": 20.6, "along c": 37.7, "mean": 25.5}, "mean_speed_1e5_m_s": 4.05, "ballistic_conductance_1e15_S_m2": {"(001)": 0.229, "(100)": 0.304, "(010)": 0.325, "(110)": 0.316, "(101)": 0.253, "(011)": 0.242, "(111)": 0.259}}, "HSE06": {"rho_lambda_1e-16_ohm_m2": {"along a": 24.5, "along b": 22.2, "along c": 44.7, "mean": 27.7}, "mean_speed_1e5_m_s": 4.82, "ballistic_conductance_1e15_S_m2": {"(001)": 0.2, "(100)": 0.286, "(010)": 0.301, "(110)": 0.298, "(101)": 0.228, "(011)": 0.213, "(111)": 0.235}}, "r²SCAN with spin–orbit coupling": {"rho_lambda_1e-16_ohm_m2": {"along a": 23.9, "along b": 20.7, "along c": 36.7, "mean": 25.6}, "mean_speed_1e5_m_s": 3.96, "ballistic_conductance_1e15_S_m2": {"(001)": 0.232, "(100)": 0.3, "(010)": 0.323, "(110)": 0.313, "(101)": 0.254, "(011)": 0.245, "(111)": 0.26}}}, "at_0_K": {"Hall_coefficient_1e-10_m3_C": {"r²SCAN": {"equal_mean_free_paths": {"field along a": -2.77, "field along b": 3.88, "field along c": -5.65, "mean": -1.51}, "equal_relaxation_times": {"field along a": 2.43, "field along b": 5.58, "field along c": -4.23, "mean": 1.26}}}, "largest_change_of_a_component_with_finer_meshes_and_sheets_in_r²SCAN": {"equal_mean_free_paths": {"1e-10_m3_C": 0.006, "percent_of_the_largest_component": 0.1}, "equal_relaxation_times": {"1e-10_m3_C": 0.003, "percent_of_the_largest_component": 0.0}}}, "copper_calculated_likewise": {"Hall_coefficient_at_295_K_1e-10_m3_C": {"with_the_phonons'_scattering": {"r²SCAN": -0.399, "PBEsol": -0.389, "RPBE": -0.477}, "equal_mean_free_paths": {"r²SCAN": -0.357, "PBEsol": -0.358, "LAK": -0.35, "HSE06": -0.375}, "equal_relaxation_times": {"r²SCAN": -0.452, "PBEsol": -0.453, "LAK": -0.444, "HSE06": -0.472}}, "transverse_magnetoresistance_at_100_T_nm_percent": {"r²SCAN": 0.027, "PBEsol": 0.027, "LAK": 0.027, "HSE06": 0.028}}, "structure_in_r²SCAN": {"conventional_cell": {"lengths_A": [5.9535, 11.547, 3.5573], "angles_deg": [90.0, 90.0, 90.0]}, "primitive_vectors_A": [[5.9535, 0.0, 0.0], [0.0, 11.547, 0.0], [0.0, 0.0, 3.5573]], "fractional_sites": [["Y", 0.1309, 0.1489, 0.0], ["Y", 0.8691, 0.8511, 0.0], ["Y", 0.3691, 0.6489, 0.0], ["Y", 0.6309, 0.3511, 0.0], ["Rh", 0.142, 0.4057, 0.0], ["Rh", 0.858, 0.5943, 0.0], ["Rh", 0.358, 0.9057, 0.0], ["Rh", 0.642, 0.0943, 0.0], ["B", 0.0225, 0.6922, 0.5], ["B", 0.9775, 0.3078, 0.5], ["B", 0.4775, 0.1922, 0.5], ["B", 0.5225, 0.8078, 0.5], ["B", 0.112, 0.5467, 0.5], ["B", 0.888, 0.4533, 0.5], ["B", 0.388, 0.0467, 0.5], ["B", 0.612, 0.9533, 0.5], ["B", 0.1368, 0.9692, 0.5], ["B", 0.8632, 0.0308, 0.5], ["B", 0.3632, 0.4692, 0.5], ["B", 0.6368, 0.5308, 0.5], ["B", 0.2109, 0.8132, 0.5], ["B", 0.7891, 0.1868, 0.5], ["B", 0.2891, 0.3132, 0.5], ["B", 0.7109, 0.6868, 0.5]]}, "notes_on_the_results": {"doubts": ["In HSE06 the program warned of a possible lower state, with a gap or unpaired spins, though true metals can get that warning too. None was searched for.", "The mean Hall coefficient's sign depends on the scattering: r²SCAN's for equal paths is the opposite of that for equal times, and so may be wrong.", "In r²SCAN its bands' parts of the mean Hall coefficient for equal paths nearly cancel, so unequal scattering could change even its sign."]}, "run_times": ["r²SCAN relaxation of the crystal, with a search for lower electronic states, in our DFT code (24 atoms): 1,180 s on 32 vCPUs (Intel Xeon).", "r²SCAN Fermi sheets at 295 K, with their orbits in a magnetic field, in our DFT code (24 atoms): 378 s on 16 vCPUs (Intel Xeon).", "r²SCAN Fermi sheets at 0 K, with their orbits in a magnetic field, in our DFT code, 2 runs (24 atoms): 51 to 181 s each on 16 vCPUs (Intel Xeon).", "PBEsol Fermi sheets at 295 K, with their orbits in a magnetic field, in our DFT code (24 atoms): 236 s on 16 vCPUs (Intel Xeon).", "LAK Fermi sheets at 295 K, with their orbits in a magnetic field, in our DFT code (24 atoms): 174 s on 16 vCPUs (AMD EPYC).", "HSE06 Fermi sheets at 295 K, with their orbits in a magnetic field, in our DFT code (24 atoms): 204 s on 16 vCPUs (Intel Xeon).", "r²SCAN with spin–orbit coupling Fermi sheets at 295 K, with their orbits in a magnetic field, in our DFT code, in which at least one calculation stopped for want of memory: 424 s on 16 vCPUs (AMD EPYC).", "r²SCAN with spin–orbit coupling Fermi sheets at 295 K, with their orbits in a magnetic field, in our DFT code (24 atoms): 270 s on 16 vCPUs (Intel Xeon).", "r²SCAN with spin–orbit coupling Fermi sheets at 295 K, for the sum over their triangles, in our DFT code (24 atoms): 263 s on 16 vCPUs (Intel Xeon)."]}